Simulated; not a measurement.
{"formula": "Sr6ZnNb2O12", "space_group": "C2/m", "property": "dielectric response", "method": {"name": "r²SCAN perturbation theory, at 0 K", "program": "dft"}, "notes": ["The indices and the reflectance, at normal incidence, hold well below the gap and above the vibrations, and the polarisability is by Clausius and Mossotti's relation. A single permittivity is a mean over directions, and the single index and the reflectance follow from the mean electronic permittivity. The principal indices are listed lowest first, and the birefringence is their spread.", "Tensors have x along a and y in the plane of a and b, and a Born tensor is that of the atom at its site's listed position, with a row for each direction of the field. An element's sites are numbered in the structure's order.", "The listed frequencies are harmonic, at Γ and transverse, with each degenerate set given once, and a negative one is imaginary. Stability away from Γ wasn't calculated.", "The remaining notes are on the crystal's structure and ground state.", "The gap in r²SCAN is typically 20 to 30% too narrow, by our tests."], "caution": "Some of these results are doubtful; see the notes after them.", "values": {"static_permittivity": null, "electronic_permittivity": 4.11, "ionic_permittivity": null, "refractive_index": 2.03, "principal_refractive_indices": [2.017, 2.029, 2.033], "birefringence": 0.016, "reflectance_below_the_gap": 0.115, "electronic_polarisability_Å3_per_formula_unit": 36.8, "static_permittivity_tensor": null, "electronic_permittivity_tensor": [[4.12, 0, -0.01], [0, 4.13, 0], [-0.01, 0, 4.07]], "born_charges_e": [{"site": "Sr1", "mean": 2.38, "tensor": [[2.21, 0, 0.17], [0, 2.33, 0], [0.1, 0, 2.59]]}, {"site": "Sr2", "mean": 2.5, "tensor": [[2.32, 0, -0.2], [0, 2.45, 0], [-0.11, 0, 2.74]]}, {"site": "Sr3", "mean": 2.53, "tensor": [[2.62, 0, 0], [0, 2.25, 0], [-0.01, 0, 2.73]]}, {"site": "Zn", "mean": 2.72, "tensor": [[2.89, 0, 0.03], [0, 2.83, 0], [0, 0, 2.43]]}, {"site": "Nb", "mean": 6.73, "tensor": [[6.9, 0, -0.01], [0, 7.19, 0], [-0.03, 0, 6.09]]}, {"site": "O1", "mean": -2.95, "tensor": [[-3.65, 1.88, -0.01], [2.09, -3.76, 0.01], [-0.02, -0.02, -1.45]]}, {"site": "O2", "mean": -2.41, "tensor": [[-2.39, 0, 0.03], [0, -2.15, 0], [0.03, 0, -2.69]]}, {"site": "O3", "mean": -2.52, "tensor": [[-1.83, 0, 0.04], [0, -1.86, 0], [-0.02, 0, -3.87]]}, {"site": "O4", "mean": -2.51, "tensor": [[-1.77, 0, -0.06], [0, -1.88, 0], [0, 0, -3.88]]}, {"site": "O5", "mean": -2.55, "tensor": [[-2.93, -1.07, 0.01], [-1.03, -2.99, 0.03], [0.02, 0.01, -1.73]]}], "infrared_active_frequencies_cm-1": [40, 43, 69, 83, 106, 117, 120, 123, 132, 142, 148, 178, 187, 191, 197, 202, 214, 228, 246, 257, 295, 316, 321, 382, 397, 414, 465, 493, 535, 587, 633, 671, 847], "permittivity_that_each_adds": null, "other_optical_frequencies_cm-1": [-38, 81, 87, 98, 101, 104, 138, 144, 155, 172, 172, 202, 207, 213, 237, 238, 259, 325, 356, 362, 381, 422, 440, 510, 591, 606, 814], "highest_polar_longitudinal_frequency_cm-1": 847}, "structure": {"cell": {"a": 16.893, "b": 5.642, "c": 6.949, "beta": 113.91}, "sites": [["Sr", "4i", 0.1093, 0, 0.7089], ["Sr", "4i", 0.2039, 0, 0.2942], ["Sr", "4i", 0.4505, 0, 0.7092], ["Zn", "2a", 0, 0, 0], ["Nb", "4i", 0.3358, 0, 0.0017], ["O", "4e", 0.25, 0.25, 0], ["O", "4i", 0.0574, 0, 0.3376], ["O", "4i", 0.2807, 0, 0.6826], ["O", "4i", 0.3864, 0, 0.317], ["O", "8j", 0.086, 0.2566, 0.0009]], "relaxed_in": "r²SCAN", "starting_structure": "a guess, made by putting other elements into another crystal's structure, and relaxing or resizing it with learned potentials"}, "ground_state": {"method": "r²SCAN", "program": "dft", "energy_above_hull_meV_per_atom": 0, "magnetic_order": "none"}, "notes_on_the_results": {"notes": ["The static permittivity is too unsure to count as a result. A vibration at Γ is imaginary, at 38i cm⁻¹, so in r²SCAN the crystal would distort, unless zero-point motion or heat holds it. The ions' response holds only at a minimum. Moving the atoms along the vibration at 38i cm⁻¹ would lower the space group to P-1. As calculated, the static permittivity would be 71.6 along b, and from 16.9 to 36.3 in the plane of a and c, with a mean of 41.6.", "The lowest optical vibration's kinetic energy is 51% Sr and 49% O, and the highest one's 100% O.", "By site, the lowest vibration's kinetic energy is 47% Sr3 and 32% O2.", "The structure's symmetry forbids piezoelectricity."], "on_the_method": {"known_error": "In our tests against measurements, in r²SCAN, electronic permittivities under 5, in transition metals' compounds, were typically 10% off (4 crystals)."}}, "run_times": {"this_property": ["r²SCAN DFPT Γ-point phonons, permittivity and Born charges with their ground state (21 atoms, 48 k-points, further k-points of its own for the field's response): 1.9 min on 16 vCPUs (Intel Xeon)."]}}